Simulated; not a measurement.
{"formula": "Pd2NiSi", "space_group": "Cmcm", "property": "Bader charges", "method": {"name": "r²SCAN, with Bader's analysis of the density", "program": "our DFT code", "known_error": "In our tests on over 100 crystals, our DFT code's and VASP's mean charges of an element differed by 0.01 e in the median, and by about 0.3 e at most, in perchlorates, where our DFT code's match a calculation with all the electrons."}, "notes": ["A Bader charge is not an oxidation state: in a salt it's usually smaller, and in an alloy it also counts how the atoms share the space.", "Our own script averages the atoms' charges, and gives any maximum of the density on a bond between two like atoms of a non-metal or metalloid to those atoms.", "Electrons between the atoms, as in an electride, count as an atom's unless the density has a maximum there."], "structure": {"cell": {"a": 2.781, "b": 10.163, "c": 7.401}, "sites": [["Pd", "8f", 0, 0.1306, 0.0548], ["Ni", "4c", 0, 0.4509, 0.25], ["Si", "4c", 0, 0.7711, 0.25]], "relaxed_in": "r²SCAN", "starting_structure": "a calculated one from the Alexandria database"}, "values": {"mean_charges_e": {"Pd": -0.4, "Ni": -0.05, "Si": 0.86}, "mean_basin_volumes_Å3": {"Pd": 15.5, "Ni": 11.7, "Si": 9.7}}, "ground_state": {"method": "r²SCAN", "program": "our DFT code", "energy_above_hull_meV_per_atom": 111, "magnetic_order": "none"}, "run_times": {"this_property": ["Our DFT code, r²SCAN single point with Bader charges (8 atoms, 864 k-points): 62 s on 4 vCPUs (Intel Xeon)."]}}